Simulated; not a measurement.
{"formula": "MgZn2O3", "space_group": "Immm", "property": "elastic stiffness", "method": {"name": "r²SCAN, from the stresses under strains of about 1% with the atoms relaxed, at 0 K", "program": "dft", "known_error": "In our tests of r²SCAN on semiconductors and insulators without moments, the bulk modulus was typically 6% from the measured one (167 crystals), and the shear modulus 4%, mostly too high (57)."}, "notes": ["The constants are the independent ones, in Voigt's notation, with x along a and y in the plane of a and b.", "The first three moduli are a polycrystal's, as Hill's means of Reuss's and Voigt's bounds, and they give the sound speeds and the Debye temperature. The hydrostatic bulk modulus is a single crystal's, in the limit of zero pressure. The minimum conductivity is Cahill's estimate of what vibrations alone would carry in the same solid fully disordered, at high temperature, and isn't the crystal's.", "An elastically stable crystal can still have unstable vibrations.", "The remaining notes are on the crystal's structure and ground state.", "The gap of an oxide of Zn, Cd, In or tetravalent Sn in r²SCAN is often half the real one."], "caution": "The crystal's structure or ground state is in some doubt; see the notes after the results.", "structure": {"cell": {"a": 3.007, "b": 4.246, "c": 9.005}, "sites": [["Mg", "2a", 0, 0, 0], ["Zn", "4i", 0, 0, 0.3324], ["O", "2d", 0.5, 0, 0.5], ["O", "4j", 0.5, 0, 0.1633]], "relaxed_in": "r²SCAN", "starting_structure": "a calculated one from the Alexandria database"}, "values": {"bulk_modulus_GPa": 184, "shear_modulus_GPa": 89.6, "young_modulus_GPa": 231, "poisson_ratio": 0.29, "elastically_stable": true, "elastic_constants_GPa": {"C11": 321, "C12": 137, "C13": 92.2, "C22": 274, "C23": 140, "C33": 319, "C44": 112, "C55": 59.1, "C66": 114}, "density_g_per_cm3": 5.87, "hydrostatic_bulk_modulus_GPa": 184, "bulk_modulus_bounds_GPa": [184, 184], "shear_modulus_bounds_GPa": [85.9, 93.3], "universal_anisotropy_index": 0.43, "bulk_over_shear_modulus": 2.05, "young_moduli_along_x_y_z_GPa": [250, 181, 246], "linear_compressibilities_along_x_y_z_per_TPa": [1.82, 1.81, 1.81], "longitudinal_sound_speed_km_per_s": 7.19, "transverse_sound_speed_km_per_s": 3.91, "mean_sound_speed_km_per_s": 4.36, "debye_temperature_K": 611, "minimum_lattice_thermal_conductivity_W_per_m_K": 1.9}, "ground_state": {"method": "r²SCAN", "program": "dft", "energy_above_hull_meV_per_atom": 65, "magnetic_order": "none"}, "notes_on_the_results": {"notes": ["The remaining notes are on the crystal's structure and ground state.", "Another structure of this formula, one from Alexandria in space group Cc, lies 18 meV per atom below the crystal."]}, "run_times": {"this_property": ["r²SCAN relaxation in a fixed cell for the elastic constants, 6 runs (6 atoms, 320 k-points): from 11 s (3 steps) to 13 s (4 steps) on 4 vCPUs (AMD EPYC), summing to 70 s."]}}